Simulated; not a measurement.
{"formula": "InGeS3", "space_group": "C2/m", "property": "Seebeck coefficient against doping and temperature", "of": {"carriers": "electrons"}, "method": {"name": "Boltzmann equation at a constant relaxation time, on HSE06's bands with spin–orbit coupling, as our own script fitted them to its levels and r²SCAN's", "program": "The DFT code and BoltzTraP2 26.3.1", "known_error": "In our tests on 16 doped crystals with gaps under 1 eV in r²SCAN, it missed 66 measured coefficients by 20 μV/K in the median, and nine in ten by under 70. Our checks add no k-points between the lines that a note describes, so a value can occasionally be off by several times what they show, above all where many bands cross near an edge, as in a supercell."}, "notes": ["Each mass is that of one parabolic band with as many electrons and the same conductivity or Seebeck coefficient.", "While one sign of carrier conducts, the coefficient depends on how the relaxation time changes with energy, and not on its length. The second set of values has scattering in proportion to the density of states, which in doped crystals missed measurements by more, nearly always falling short, and sometimes had the wrong sign.", "Doping only moves the Fermi level in the static crystal's bands, which is crude at 10²¹ per cm³. Phonon drag and polarons are left out, and whether the crystal can be so doped or so heated isn't calculated."], "caution": "Some of these results are doubtful; see the notes after them.", "values": {"net_doping_per_cm3": [1e+18, 1e+19, 1e+20, 1e+21], "seebeck_coefficient_microvolt_per_K": {"300 K": [-436, -245, -102, -17], "600 K": [-548, -352, -175, -43], "900 K": [-606, -409, -220, -70]}, "seebeck_coefficient_with_scattering_by_density_of_states_microvolt_per_K": {"300 K": [-375, -185, -46, 6], "600 K": [-475, -280, -116, -2], "900 K": [-541, -345, -167, -16]}, "seebeck_coefficient_by_axis_microvolt_per_K": {"best conducting": {"300 K": [-442, -252, -111, -19], "600 K": [-560, -364, -186, -44], "900 K": [-618, -421, -231, -71]}, "second": {"300 K": [-426, -234, -85, -5], "600 K": [-524, -328, -150, -23], "900 K": [-578, -381, -192, -44]}, "third": {"300 K": [-421, -228, -72, -7], "600 K": [-502, -305, -119, -71], "900 K": [-547, -350, -159, -121]}}, "conductivity_over_relaxation_time_1e18_per_ohm_m_s": {"300 K": [0.085, 0.84, 7.5, 56], "600 K": [0.076, 0.76, 7.1, 55], "900 K": [0.07, 0.7, 6.7, 53]}, "conductivity_over_relaxation_time_by_axis_1e18_per_ohm_m_s": {"best conducting": {"300 K": [0.17, 1.7, 16, 150], "600 K": [0.16, 1.6, 16, 140], "900 K": [0.16, 1.6, 16, 140]}, "second": {"300 K": [0.053, 0.51, 4.1, 17], "600 K": [0.041, 0.4, 3.5, 17], "900 K": [0.033, 0.33, 3.0, 16]}, "third": {"300 K": [0.032, 0.31, 2.3, 3.0], "600 K": [0.023, 0.22, 1.7, 3.8], "900 K": [0.016, 0.16, 1.3, 5.0]}}, "undoped_seebeck_coefficient_microvolt_per_K": {"900 K": -542}, "undoped_seebeck_coefficient_with_scattering_by_density_of_states_microvolt_per_K": {"900 K": -774}, "undoped_seebeck_coefficient_by_axis_microvolt_per_K": {"best conducting": {"900 K": -651}, "second": {"900 K": -300}, "third": {"900 K": -216}}, "undoped_conductivity_over_relaxation_time_1e18_per_ohm_m_s": {"900 K": 0.0022}, "undoped_conductivity_over_relaxation_time_by_axis_1e18_per_ohm_m_s": {"best conducting": {"900 K": 0.0046}, "second": {"900 K": 0.0011}, "third": {"900 K": 0.00071}}, "undoped_carriers_of_each_sign_per_cm3": {"900 K": 2.5e+16}, "fermi_level_above_the_conduction_band_bottom_eV": {"300 K": [-0.06, 0.0, 0.11, 0.42], "600 K": [-0.19, -0.07, 0.08, 0.41], "900 K": [-0.35, -0.16, 0.04, 0.39]}, "conductivity_mass_in_electron_masses": {"300 K": [0.33, 0.34, 0.37, 0.5], "600 K": [0.37, 0.37, 0.4, 0.51], "900 K": [0.4, 0.4, 0.42, 0.53]}, "seebeck_mass_in_electron_masses": {"300 K": [0.64, 0.65, 0.8, 0.57], "600 K": [0.76, 0.77, 0.83, 0.72], "900 K": [0.8, 0.8, 0.82, 0.8]}, "highest_power_factor_over_relaxation_time_1e10_W_per_m_K2_s": {"300 K": 8.4, "600 K": 23, "900 K": 37}, "doping_at_that_power_factor_per_cm3": {"300 K": 2e+20, "600 K": 2e+20, "900 K": 2e+20}, "seebeck_coefficient_at_that_power_factor_microvolt_per_K": {"300 K": -78, "600 K": -135, "900 K": -155}, "with_a_coefficient_of_at_least_100_microvolt_per_K": {"highest_power_factor_over_relaxation_time_1e10_W_per_m_K2_s": {"300 K": 7.9}, "doping_at_that_power_factor_per_cm3": {"300 K": 1e+20}, "seebeck_coefficient_at_that_power_factor_microvolt_per_K": {"300 K": -101}}, "gap_of_these_bands_eV": 1.41}, "structure": {"cell": {"a": 12.357, "b": 3.628, "c": 10.1, "beta": 90.83}, "sites": [["In", "4i", 0.0955, 0, 0.4294], ["Ge", "4i", 0.3999, 0, 0.201], ["S", "4i", 0.1456, 0, 0.9227], ["S", "4i", 0.3097, 0, 0.3903], ["S", "4i", 0.4227, 0, 0.7581]], "relaxed_in": "r²SCAN+rVV10", "starting_structure": "a calculated one from the Alexandria database"}, "ground_state": {"method": "r²SCAN+rVV10", "program": "dft", "energy_above_hull_meV_per_atom": 87, "magnetic_order": "none"}, "notes_on_the_results": {"notes": ["The bands are r²SCAN's, corrected by a fit to HSE06's own levels at 40 k-points. Near the edges the fit misses a point that is left out of it by about 4 meV, on average.", "The bands have a gap of 1.41 eV, against a gap of 0.93 eV in r²SCAN with spin–orbit coupling.", "Within 0.3 eV of their bottom, the conduction bands have minima at a point near k = (0.52, 0, −0.19) (2 valleys). Here k is in the reciprocal axes of the conventional cell. Valleys with a barrier of under 15 meV between them count as one. Where two bands cross, the interpolation can make the crossing look like a valley.", "The sums count the calculated bands' states within 1.2 eV of the band edges, with BoltzTraP2's limit on the Fermi function's argument (fd._FD_XMAX) set to 60. For the second set, our script finds the mean squared velocity at each energy in bins of 0.005 meV, on up to eight randomly shifted k-meshes.", "BoltzTraP2 interpolated the bands from 1,557 k-points that symmetry leaves distinct, and misses further points near the edges by about 1 meV. The crystal's lattice planes lie up to 10.1 Å apart, so each k-point near a band edge was put on a line of 16 across the zone, at right angles to those planes. As a check, the sums were repeated with lines of half as many, and with a Fourier series that is smoother from one line to the next, each time with other random shifts. That changes the given tables of Seebeck coefficients and conductivities by 2% or less, with a coefficient's size taken as at least 86 μV/K and at most 500.", "The undoped values hang on the gap, and the coefficient above all on the assumption that electrons and holes have the same relaxation time. At 900 K they hold only for a perfect crystal, since a real one's defects can outnumber so few carriers. At 300 and 600 K so few carriers cross the gap that they aren't given.", "The values without an axis are for grains of all orientations side by side. In so low a symmetry the axes are the conductivity's principal ones, which are found anew at each doping and temperature. It can conduct under 5% as well along the third as it does at best, so the coefficient there is of little use, and a few carriers of the other sign can set it.", "The highest power factor is sought among the dopings of 10¹⁷ to 10²¹ per cm³ that give the coefficient the carriers' own sign, and leave the Fermi level within 0.5 eV of the gap. At 300 K its coefficient is under 100 μV/K in size, so the carriers' own conduction of heat would leave a poor thermoelectric.", "The remaining notes are on the crystal's structure and ground state.", "The crystal lies 87 meV per atom above another structure of this formula, one from our own calculations in space group R-3.", "At its size, the gap in r²SCAN+rVV10 is typically 20 to 40% too narrow, by our tests, and can be under half the real one."]}, "run_times": {"this_property": ["r²SCAN single point, 2 runs (10 atoms): 7 s (60 k-points) and 12 s (160 k-points) on 4 vCPUs (AMD EPYC).", "r²SCAN single point with band energies (10 atoms, 60 k-points, bands at 106 k-points): 8 s on 16 vCPUs (AMD EPYC).", "r²SCAN single point with band energies, 2 runs (10 atoms, 60 k-points): 12 s (bands at 22 k-points) and 14 s (bands at 26 k-points) on 4 vCPUs (AMD EPYC).", "r²SCAN+SOC single point with band energies, 6 runs (10 atoms, 60 k-points): from 6 s (bands at 7 k-points) to 33 s (bands at 159 k-points) on 16 vCPUs, summing to 1.7 min.", "Gaussian-process model of a hybrid's correction to the bands, 3 runs: 1 s each on 4 vCPUs (AMD EPYC), summing to 3 s.", "HSE06+SOC single point with band energies, 2 runs (10 atoms, 25 k-points, light settings): 50 s (bands at 13 k-points) and 1.9 min (bands at 18 k-points) on 16 vCPUs.", "r²SCAN+SOC single point with band energies, 8 runs (10 atoms, 60 k-points): from 34 s (bands at 143 k-points) to 2.2 min (bands at 142 k-points) on 16 vCPUs (Intel Xeon), summing to 12 min.", "BoltzTraP2, band interpolation and Boltzmann transport, 3 runs (10 atoms, 6 bands): from 12 s (784 irreducible k-points) to 29 s (1,557 irreducible k-points) on 4 vCPUs (AMD EPYC), summing to 64 s.", "BoltzTraP2, band interpolation and search for valleys (10 atoms, 6 bands, 426 irreducible k-points): 5 s on 4 vCPUs (AMD EPYC).", "Together these used 4.6 vCPU-hours."]}}